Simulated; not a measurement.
{"formula": "MnWO4", "space_group": "P2/c", "property": "a magnetic insulator's quasiparticle gap, and each spin's band edges", "method": {"name": "spin-polarised G₀W₀, starting from the crystal as relaxed in r²SCAN+U (U = 1.7 eV on Mn and 3 eV on W)", "program": "VASP 6.6.1; our DFT code", "settings": {"start": "r²SCAN+U"}, "as_run": ["The shifts are those of like states in self-consistent r²SCAN+U, at the edges' k-points and others near them in energy. That run has a U of 4 eV, starts from the collinear filling of the d orbitals, and tries no other."], "by_quantity": ["band gap, least direct gap: G₀W₀ from r²SCAN+U", "band gap: G₀W₀ from r²SCAN+U with spin–orbit coupling"], "spin_orbit_shift_from": {"band gap": "r²SCAN+U"}, "in_general": "One step of many-body perturbation theory corrects each spin's band edges, in the ground state's magnetic order. Multiplets and phonons are left out, as is spin–orbit coupling unless named. Against 15 magnets' measured, mostly optical gaps, G₀W₀ from r²SCAN missed by 0.35 eV on average. From HSE06 it was near for Mn²⁺, and otherwise 0.8–1.8 eV too wide. In one more, nearly gapless in r²SCAN, both were far too narrow. VASP calculates every self-energy. Our own scripts extrapolate its results in mesh and basis, carry the basis's effect from state to state by a fit, interpolate between k-points, and add spin–orbit shifts from r²SCAN+U, or else PBEsol+U.", "caveats": ["In tests on several magnets, a second GW code with other pseudopotentials gave gaps up to 0.6 eV wider or narrower, which the stated numerical error doesn't cover."]}, "caution": "Some of these results are doubtful; see the notes after them.", "values": {"band_gap_by_G₀W₀_from_r²SCAN+U_in_eV": 3.42, "least_direct_gap_within_one_spin_by_G₀W₀_from_r²SCAN+U_in_eV": 3.52, "splitting_of_the_conduction_edge_between_the_spins_by_G₀W₀_from_r²SCAN+U_in_eV": 0, "splitting_of_the_valence_edge_between_the_spins_by_G₀W₀_from_r²SCAN+U_in_eV": 0, "edges_in_opposite_spins_by_G₀W₀_from_r²SCAN+U": false, "band_gap_of_the_r²SCAN+U_run_from_which_G₀W₀_starts_in_eV": 2.6, "margin_from_the_conduction_edge_up_to_the_lowest_empty_d_level_by_G₀W₀_from_r²SCAN+U_in_eV": 0, "band_gap_by_G₀W₀_from_r²SCAN+U_with_spin–orbit_coupling_in_eV": 3.39, "splitting_of_the_conduction_edge_between_the_spins_by_G₀W₀_from_r²SCAN+U_with_spin–orbit_coupling_in_eV": 0, "margin_from_the_conduction_edge_up_to_the_lowest_empty_d_level_by_G₀W₀_from_r²SCAN+U_with_spin–orbit_coupling_in_eV": 0}, "structure": {"cell": {"a": 4.824, "b": 5.771, "c": 5, "beta": 91.1}, "sites": [["Mn", "2e", 0, 0.1816, 0.25], ["W", "2f", 0.5, 0.6799, 0.25], ["O", "4g", 0.2483, 0.1263, 0.6048], ["O", "4g", 0.2898, 0.3969, 0.0578]], "relaxed_in": "r²SCAN+U (U = 1.7 eV on Mn and 3 eV on W)", "starting_structure": "a measured one from the Crystallography Open Database"}, "notes_on_the_results": {"notes": ["G₀W₀ from r²SCAN+U, by VASP, on its structure and magnetic order from r²SCAN+U, with the screening's full dependence on frequency and without spin–orbit coupling or phonons. The start has a U of 1.7 eV on Mn and 3 eV on W, on which the result depends. G₀W₀'s self-energy takes that term's place.", "Band gap by G₀W₀: 3.42 eV, indirect. The least direct gap is 3.52 eV. That is in the zone of the magnetic cell, which is twice as large as the crystal's primitive cell and folds its bands.", "By their charge within the atoms' spheres, at the nearest k-points that were calculated, the states at the top are 52% Mn d and 32% O p, and those at the bottom 65% W d and 10% O p. In these runs r²SCAN+U's own gap is 2.60 eV. The electrons' permittivity ε∞, in the RPA on r²SCAN+U's orbitals, is 4.7 on the finest mesh. The quasiparticles' weights Z are 0.73 at the top and 0.77 at the bottom.", "Convergence: meshes of 8 and 12 k-points, with the screening and the empty bands cut off at 100 eV, put the two edge states 3.50 eV apart. Extrapolating the mesh changes that by 0.00 eV, and extrapolating the basis by −0.07 eV. These steps are numerical, and only their sum is G₀W₀'s gap. The basis's effect was found on a coarse mesh, in the chemical cell with parallel spins, with cutoffs of up to 390 eV, and carried to these states by a fit on their orbitals. The gap's numerical error is about ±0.16 eV, mostly from the basis.", "With spin–orbit coupling and the spins along c, the gap is 3.39 eV. The shifts are those of like states in self-consistent r²SCAN+U, at the edges' k-points and others near them in energy. That run has a U of 4 eV, starts from the collinear filling of the d orbitals, and tries no other."], "on_the_method": {"caveats": ["Its least direct gap is in the zone of its magnetic cell, which is larger than the crystal's primitive cell and folds its bands, so an indirect gap can appear direct.", "The gap's numerical error is about ±0.16 eV, mostly from the basis."], "uncertainty_of_the_calculation": {"band gap": "0.16 eV"}}}, "run_times": {"this_calculation": ["Our DFT code, r²SCAN+U single point with band energies (24 atoms, 150 k-points, bands at 4 k-points, spin-polarised): 18 s on 16 vCPUs (Intel Xeon)."]}}